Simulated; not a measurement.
{"material": "amorphous Si₈₉B₆Ca₅ oxynitride with 68% N", "nominal_atomic_percent": {"B": 2.47, "Ca": 2.06, "N": 40.05, "O": 18.85, "Si": 36.58}, "how_its_cells_were_made": "The learned potential PET-MAD-S 1.6 cooled 6 melts of about 101 atoms (starting temperature 4000 to 4400 K) at 110 to 120 K/ps, with its pressure corrected to DFT's, to 45% of their starting temperature, and then to 300 K in a few ps. VASP, in r²SCAN+rVV10 without spin, then relaxed each glass's atoms and volume at 0 K. Springs kept the hot anions from pairing. So fast a quench leaves more disorder than a real glass has, and the composition may really crystallise or unmix.", "cell": "Number 1 of 6. One cell's values scatter about the glass's.", "atoms_in_the_cell": {"B": 2, "Ca": 2, "N": 40, "O": 19, "Si": 37}, "structure": {"method": "A learned potential's quench, last relaxed in r²SCAN+rVV10 by our DFT code.", "cubic_cell_side_angstrom": 10.605, "positions_angstrom": {"B": [[6.17, 4.28, 0.21], [9.24, 9.63, 7.58]], "Ca": [[4.32, 5.93, 3.02], [6.95, 1.54, 0.04]], "N": [[6.91, 3.59, 1.2], [1.23, 4.64, 2.53], [10.41, 10.35, 8.13], [2.58, 0.48, 7.77], [5.87, 0.2, 8.66], [2.17, 2.55, 5.82], [10.58, 0.92, 4.76], [10.39, 3.37, 4.46], [5.67, 5.7, 0.26], [8.5, 6.13, 0.18], [2.28, 9.98, 3.69], [7.81, 8.01, 1.93], [5.01, 3.18, 5.07], [3.78, 3.06, 7.56], [0.54, 4.94, 10.55], [6.92, 8.27, 9.84], [1.02, 6.29, 6.67], [5.99, 3.62, 9.48], [6.51, 5.01, 3.65], [1.07, 2.89, 8.6], [4.62, 0.97, 3.53], [9.27, 8.23, 7.32], [1.52, 8.38, 8.41], [2.38, 7.35, 4.16], [7.1, 2.49, 7.49], [6.29, 8.28, 7.22], [6.61, 10.17, 1.22], [9.02, 5.13, 2.57], [2.89, 6.28, 1.13], [3.78, 1.57, 9.78], [0.16, 7.09, 1.87], [3.96, 3.62, 2.4], [8.97, 4.08, 8.79], [3.31, 4.27, 9.93], [7.23, 5.97, 8.36], [3.55, 7.38, 6.76], [6.1, 0.92, 5.91], [4.14, 9.15, 8.89], [4.46, 9.28, 5.21], [1.97, 2.0, 3.14]], "O": [[9.71, 2.28, 6.87], [5.45, 6.71, 5.14], [7.89, 2.49, 4.83], [10.18, 6.59, 8.91], [7.92, 6.58, 5.74], [1.21, 9.49, 6.05], [9.39, 1.64, 9.6], [10.59, 6.17, 4.32], [9.12, 9.86, 10.58], [3.79, 6.68, 9.2], [6.75, 4.43, 6.31], [1.05, 0.41, 10.4], [3.16, 5.07, 5.4], [3.1, 0.38, 1.35], [4.74, 8.46, 2.76], [8.13, 10.42, 7.46], [10.53, 8.81, 3.93], [1.84, 2.71, 0.67], [6.72, 9.77, 3.94]], "Si": [[9.65, 5.36, 9.74], [7.48, 4.48, 2.47], [6.72, 5.66, 5.16], [6.39, 9.08, 2.5], [5.01, 7.95, 6.14], [7.26, 4.15, 8.17], [3.45, 8.72, 3.93], [3.14, 7.85, 8.34], [0.67, 7.41, 3.55], [1.36, 9.87, 7.62], [10.42, 4.77, 3.52], [9.43, 2.2, 5.26], [4.07, 0.23, 8.69], [3.0, 0.66, 2.93], [7.72, 9.11, 0.53], [9.91, 2.72, 8.41], [4.35, 3.17, 9.16], [6.53, 2.67, 5.86], [2.31, 3.38, 2.23], [0.25, 7.33, 7.67], [1.09, 2.25, 4.55], [4.68, 2.67, 3.53], [7.77, 7.27, 7.22], [5.51, 10.55, 4.71], [1.27, 5.88, 1.27], [1.66, 3.85, 9.91], [3.58, 3.59, 5.94], [3.91, 5.8, 10.52], [6.99, 6.54, 9.98], [6.86, 0.81, 7.42], [2.26, 2.17, 7.49], [2.4, 6.5, 5.83], [10.17, 0.19, 9.74], [9.01, 6.71, 1.73], [2.42, 1.2, 0.16], [5.87, 9.04, 8.71], [0.76, 10.01, 4.6]]}}, "density": {"method": "The volume that VASP's r²SCAN+rVV10 gave after the learned potential's quench.", "known_error": "It was 4% from the measured density (root mean square) in 45 oxide glasses and dense films.", "g_per_cm3": 2.79}, "thermal_conductivity": {"method": "Calculated by the harmonic theory of Allen and Feldman, in r²SCAN+rVV10 without spin, by our plane-wave PAW DFT code. That relaxed the cell's atoms again at its volume, to 0.003 eV/Å, and found its force constants by perturbation theory, at 500 eV and Γ. They were interpolated to 4×4×4 wavevectors, with the long-ranged forces of the Born charges. A mode's diffusivity sums its couplings to the others by the heat flux, and we gave that sum's delta function a Gaussian's standard deviation of 1.7 meV, which is four spacings of the lower half of the modes. The modes have Bose–Einstein statistics, and the structure is frozen at every temperature. Anharmonicity, the long free paths of sound waves, any electrons' heat and a film's interfaces are left out.", "known_error": "It usually reads low, and it failed its check on films. For about 55 bulk oxide glasses at room temperature, it gave a median 0.8 of the measured value, and 0.65 to 1.1 for eight in ten. About a quarter of those were measured as diffusivities, which we multiplied by our own heat capacities. For 19 oxide and nitride films the median was 0.8 too, but that range was 0.5 to 1.6, and it predicted the changes between one laboratory's films no better than assuming none. In–Zn and In–Ga–Zn oxides read 0.45 to 0.75, and no oxide of Hf or Zr could be checked. Other temperatures are nearly unchecked, and the cold values can be much lower still, as Si₃N₄'s was at 100 K.", "cautions": ["Some of these results are doubtful; see the notes after them."], "at_300_k_w_per_m_k": 1.2, "along_x_y_and_z_at_300_k_w_per_m_k": [1.2, 1.3, 1.09], "by_temperature_w_per_m_k": {"100 K": 0.463, "150 K": 0.73, "200 K": 0.933, "250 K": 1.08, "300 K": 1.2, "400 K": 1.35, "500 K": 1.45, "600 K": 1.51}, "notes_on_the_results": {"cautions": ["In this cell, halving or doubling the Gaussian changes the value at 100 K by 11%."]}}, "dielectric_response": {"method": "Perturbation theory in r²SCAN+rVV10 by our DFT code, on a shifted 2×2×2 mesh, with the ions' part from the harmonic modes at Γ. One soft mode can dominate that part in a cell.", "known_error": "These weren't themselves checked against measurements. In 356 oxide cells both constants were a median 2% above those of a method in VASP, whose static constant erred by about 25% against measured oxides. That one was 1.6 to 1.8 times too high for five of nine films with much La or Zr, and only 0.4 to 0.6 of the four highest measured constants, those of Nb₂O₅, SrTa₂O₆, LaLuO₃ and a bismuth borate.", "electronic_dielectric_constant": 3.44, "static_dielectric_constant": 7.26, "mean_born_charges_e": {"B": 2.04, "Ca": 2.44, "N": -2.29, "O": -1.98, "Si": 3.25}}, "run_times": ["r²SCAN+rVV10 relaxation, perturbation theory with a field and Allen–Feldman sums in our DFT code (100 atoms): 348 s on 16 vCPUs (AMD EPYC)."]}